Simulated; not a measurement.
{"formula": "Tl2Pt2O7", "space_group": "Fd-3m", "property": "lattice thermal conductivity", "of": {"temperature_K": 300}, "method": {"name": "the phonons' Boltzmann equation with three-phonon, four-phonon and isotope scattering, and wave-like tunnelling between branches, on forces from r²SCAN", "program": "The DFT code, phono3py 4.13 and FourPhonon 1.3, with our own scripts for the force constants", "known_error": "In our test of r²SCAN near 300 K on 44 crystals that are bonded in three dimensions, it lay typically 13% above single crystals' measured values and 50% above polycrystals', and one in ten was off by a factor of 2."}, "notes": ["The conductivity is a mean over directions, for the perfect lattice as it is at 0 K, whether or not that survives to this temperature.", "The force constants were fitted to the forces in 32 randomly displaced supercells, with Born charges found by perturbation theory with r²SCAN.", "The strongest bonds set the cubic forces' share, which says little of a loosely held atom.", "The carriers' medians are weighted by the heat that each mode carries, and that of the free path needn't be the product of the other two. These medians follow whichever modes still carry the heat, so more scattering can raise them.", "Branches are counted from the lowest at each wavevector.", "The phonons' mesh has 343 wavevectors, and a listed mode's share of the heat is that of all its equivalent wavevectors together. The modes nearest Γ also stand for the longer waves that the mesh misses, so their shares, and those of the lowest frequencies, depend on the mesh.", "Tunnelling between branches is in the conductivity, and is left out of the shares of the heat and of the medians.", "The crystal is taken as perfectly ordered, and any mixing of its elements on one kind of site, as in a solid solution, would usually lower the conductivity, and greatly if their masses differ widely.", "Wavevectors q are in the reciprocal axes of the conventional cell.", "The vibrations are calculated without spin–orbit coupling, which can shift them with such heavy atoms.", "The remaining notes are on the crystal's structure and ground state.", "With spin–orbit coupling a gap in r²SCAN is usually too narrow, so it needn't be nearer the real one than the gap without."], "caution": "The crystal's structure or ground state is in some doubt; see the notes after the results.", "values": {"conductivity_W_per_m_K": 10, "isotopically_pure_conductivity_W_per_m_K": 10, "conductivity_in_100_nm_grains_W_per_m_K": 5.1, "frequency_below_which_heat_is_carried_in_100_nm_grains_cm-1": {"50%": 78, "90%": 296}, "percent_of_heat_by_the_lowest_three_branches_in_100_nm_grains": 42, "lattice_thermal_diffusivity_mm2_per_s": 3.9, "isochoric_heat_capacity_MJ_per_m3_K": 2.61, "heat_carriers": {"median_free_path_nm": 91, "median_speed_km_per_s": 2.7, "median_lifetime_ps": 38, "percent_of_heat_capacity_that_carries_half_the_heat": 0.43}, "frequency_below_which_heat_is_carried_cm-1": {"50%": 49, "90%": 173}, "percent_of_heat_by_frequency_cm-1": {"0 to 50": 55, "50 to 100": 25, "100 to 150": 7, "150 to 200": 7, "200 to 250": 1, "250 to 300": 1, "over 300": 5}, "percent_of_heat_by_branch": {"1": 25, "2": 21, "3": 20, "4": 0, "5": 4, "6": 5, "7 to 66": 25}, "modes_that_carry_the_most_heat": [{"branch": 3, "at": "q = (2/7, 0, 0)", "equivalent_wavevectors": 6, "frequency_cm-1": 49, "speed_km_per_s": 5.0, "lifetime_ps": 100, "percent_of_heat": 11.8}, {"branch": 1, "at": "q = (1/7, 1/7, 1/7)", "equivalent_wavevectors": 8, "frequency_cm-1": 23, "speed_km_per_s": 2.7, "lifetime_ps": 160, "percent_of_heat": 8.1}, {"branch": 2, "at": "q = (1/7, 1/7, 1/7)", "equivalent_wavevectors": 8, "frequency_cm-1": 23, "speed_km_per_s": 2.7, "lifetime_ps": 160, "percent_of_heat": 8.1}, {"branch": 3, "at": "q = (1/7, 1/7, 1/7)", "equivalent_wavevectors": 8, "frequency_cm-1": 43, "speed_km_per_s": 5.1, "lifetime_ps": 46, "percent_of_heat": 7.8}, {"branch": 1, "at": "q = (2/7, 2/7, 0)", "equivalent_wavevectors": 12, "frequency_cm-1": 36, "speed_km_per_s": 2.5, "lifetime_ps": 120, "percent_of_heat": 5.6}, {"branch": 6, "at": "q = (3/7, 1/7, 1/7)", "equivalent_wavevectors": 24, "frequency_cm-1": 78, "speed_km_per_s": 4.2, "lifetime_ps": 15, "percent_of_heat": 3.7}, {"branch": 5, "at": "q = (2/7, 2/7, 0)", "equivalent_wavevectors": 12, "frequency_cm-1": 67, "speed_km_per_s": 4.5, "lifetime_ps": 22, "percent_of_heat": 3.4}, {"branch": 2, "at": "q = (3/7, 1/7, 1/7)", "equivalent_wavevectors": 24, "frequency_cm-1": 42, "speed_km_per_s": 2.4, "lifetime_ps": 37, "percent_of_heat": 2.9}], "heat_capacity_weighted_anharmonic_linewidth_percent_of_frequency": 1.0, "cubic_forces_at_classical_thermal_displacements_percent_of_harmonic": 12, "four_phonon_percent_of_heat_carrying_phonons_scattering": 7, "tunnelling_percent_of_conductivity": 3}, "structure": {"origin_choice": 2, "cell": {"a": 10.188}, "sites": [["Tl", "16c", 0, 0, 0], ["Pt", "16d", 0.5, 0.5, 0.5], ["O", "8a", 0.125, 0.125, 0.125], ["O", "48f", 0.4153, 0.125, 0.125]], "relaxed_in": "r²SCAN", "starting_structure": "a calculated one from the Materials Project"}, "ground_state": {"method": "r²SCAN", "program": "dft", "energy_above_hull_meV_per_atom": 0, "magnetic_order": "none"}, "notes_on_the_results": {"notes": ["The conductivity would be 8% higher without four-phonon scattering, and unchanged in the relaxation-time approximation.", "Our own correction for the longest sound waves, which phono3py's mesh samples poorly, gives 18% of the conductivity.", "The grains' walls are taken to scatter every phonon. The conductivity in grains includes 0.34 W/(m K) of tunnelling, which was calculated again with the walls' scattering added to the modes' widths.", "Tunnelling isn't calculated again for the mean values without four-phonon scattering and with one isotope of each element, but is held at 0.34 W/(m K).", "By the fitted force constants, the lowest optical mode at Γ is 64 cm⁻¹, with 99% of its kinetic energy on Tl; and the lowest mode of the waves that double the cell, at L, is 62 cm⁻¹, moving the atoms mostly across the wavevector, with 87% of its kinetic energy on Tl. A mode can be low because its atoms are heavy, so these shares needn't show which atom is held most loosely.", "A separate calculation of its harmonic spectrum, by frozen waves, found no imaginary mode at its own wavevectors.", "The remaining notes are on the crystal's structure and ground state.", "In our tests on compounds of Rh, Ir, Pd, Pt or Au with oxygen or a halogen, so narrow a gap in r²SCAN was typically 45 to 65% narrower than HSE06's, which may itself be too wide."]}, "run_times": {"this_property": ["Drawing of randomly displaced supercells: 1 s on 4 vCPUs (AMD EPYC).", "r²SCAN single point, 36 runs: from 12 s (66 atoms, 9 k-points) to 47 s (110 atoms, 12 k-points) on 16 vCPUs (AMD EPYC), summing to 15 min.", "r²SCAN DFPT permittivity and Born charges with their ground state (22 atoms, 5×5×5 k-mesh, further k-points of its own for the field's response): 45 s on 16 vCPUs (AMD EPYC).", "phono3py and FourPhonon, phonon Boltzmann transport with three-phonon scattering and randomly sampled four-phonon processes, after a fit of force constants to given forces (22 atoms, 343 three-phonon q-points): 62 s on 16 vCPUs (AMD EPYC).", "Together these used 4.4 vCPU-hours."]}}